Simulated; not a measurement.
{"formula": "PtF6", "space_group": "Pnma", "property": "relaxed structure and formation energy", "method": {"name": "r²SCAN+rVV10", "program": "our DFT code", "known_error": "On crystals of molecules or chains in our tests, it missed measured formation enthalpies by 0.07 eV per atom and volumes by 3% on average; but in 131 F-rich crystals, r²SCAN+rVV10, mostly without a U, made every volume smaller than the measured one, by 6% on average. Its competing phases and elements may have used any of our builds. Put on one zero, their energies agreed within 0.13 meV per atom in nine of ten, but about one magnetic run in fifty ended in another state."}, "notes": ["A learned potential took the relaxation's first steps, and DFT finished it. No distortion of lower symmetry was looked for, except any that an order of spins or orbitals brings, so the crystal may be unstable against one.", "The values with spin–orbit coupling rest on a further run, with no atom moved and the spins started along c. All the others leave it out. In our tests on six compounds, our DFT code and VASP differed by 0.01 eV per atom on average in the coupling's effect on the formation energy.", "The hull is built from a list of measured and predicted phases of these elements, in the same method. Most of those were relaxed by a learned potential and then loosely by DFT, which in a few left the potential's cell as it was.", "In our tests the cohesive energies of 22 transition metals missed by 0.4 eV per atom on average, and a compound carries its elements' errors in proportion.", "The states at the Fermi level are averaged over about 0.1 eV.", "The cohesive energy is relative to free atoms, and not to free molecules.", "A label such as F1 counts that element's sites, in the structure's order.", "The formation energy is relative to fcc Pt and F₂ molecules.", "Our list of phases has no other structure of this formula, so none was compared.", "The crystal's molecules are separate and have unpaired electrons, so the run could miss a gap that needs those to stay on their own molecules, or the molecules to distort or pair up.", "Its two gaps alone don't show whether spin–orbit coupling has inverted the bands.", "Without a U, r²SCAN+rVV10 can turn an insulating oxide or halide with moments into a metal.", "The magnetic orders were compared without spin–orbit coupling, which is strong on Pt, and can change which is lowest.", "r²SCAN+rVV10 can give a metal moments that are too large, or that the real one lacks, and can choose the wrong order."], "caution": "Some of these results are doubtful; see the notes after them.", "structure": {"cell": {"a": 8.978, "b": 8.291, "c": 4.78}, "sites": [["Pt", "4c", 0.1269, 0.25, 0.0857], ["F", "4c", 0.007, 0.25, 0.7678], ["F", "4c", 0.2468, 0.25, 0.4043], ["F", "8d", 0.0076, 0.0911, 0.2448], ["F", "8d", 0.2468, 0.0914, 0.9281]], "relaxed_in": "r²SCAN+rVV10", "before_relaxation": {"source": "a calculated one from the Materials Project", "space_group": "Pnma", "cell": {"a": 9.075, "b": 8.423, "c": 4.844}, "sites": [["Pt", "4c", 0.1261, 0.25, 0.0867], ["F", "4c", 0.0069, 0.25, 0.7707], ["F", "4c", 0.2452, 0.25, 0.4033], ["F", "8d", 0.0072, 0.0922, 0.2427], ["F", "8d", 0.2458, 0.0927, 0.9323]]}}, "values": {"formation_energy_eV_per_atom": -1.25, "energy_above_hull_meV_per_atom": 0, "cohesive_energy_eV_per_atom": 2.88, "band_gap_eV": 0.0, "states_at_fermi_level_per_eV_per_atom": 0.88, "unenhanced_sommerfeld_coefficient_mJ_per_K2_per_mol_of_atoms": 2.09, "density_g_per_cm3": 5.77, "volume_Å3_per_atom": 12.71, "magnetic_order": "ferromagnetic", "kind_of_order_is_decided_in_this_method": true, "net_moment_μB_per_formula_unit": 2.0, "formation_energy_with_spin_orbit_eV_per_atom": -1.296, "band_gap_with_spin_orbit_eV": 0.09, "dimensions_of_bonding": 0, "is_polar": false, "nearest_neighbours_Å": {"Pt–F": 1.86}, "neighbours": {"Pt": "6 F at 1.86 Å [PtF₆ octahedron]", "F1": "1 Pt at 1.86 Å", "F2": "1 Pt at 1.86 Å", "F3": "1 Pt at 1.86 Å", "F4": "1 Pt at 1.86 Å"}, "lowest_mixture_of_other_formulas": [{"formula": "PtF5", "space_group": "P2_1/c", "share_of_atoms": 0.857, "formation_energy_eV_per_atom": -1.332, "structure_is_from": "the Materials Project"}, {"formula": "F2", "space_group": "Cmce", "share_of_atoms": 0.143, "formation_energy_eV_per_atom": -0.092, "structure_is_from": "the Materials Project"}], "energy_above_that_mixture_meV_per_atom": -95}, "notes_on_the_results": {"notes": ["The strongest bonds, judged by their lengths, form separate PtF₆ groups, and the shortest contact between those is F–F at 2.77 Å.", "By the formula's charges, its Pt has four 5d electrons, and in an octahedron spin–orbit coupling usually leaves such an ion with no moment (J = 0). So the real crystal may well have no moments on Pt, and no order of them. In our tests K₂OsBr₆ and Ba₂YIrO₆ kept their moments even with the coupling, though both are really non-magnetic (Warzanowski et al., doi:10.1103/PhysRevB.108.125120, 2023; and Hammerath et al., arXiv:1707.06027, 2017)."]}, "run_times": {"relaxation_and_ground_state": ["The learned potential PET-MAD, first guess at the structure, which DFT may not use (28 atoms): 19 s on 4 vCPUs (Intel Xeon).", "Our DFT code, r²SCAN+rVV10 single point (28 atoms, 24 k-points, spin-polarised): 34 s on 4 vCPUs (AMD EPYC).", "Our DFT code, r²SCAN+rVV10 single point, 18 runs (light settings): from 10 s (28 atoms, 90 k-points) to 80 s (112 atoms, 24 k-points, spin-polarised) on 16 vCPUs, summing to 8.1 min.", "Our DFT code, r²SCAN+rVV10 relaxation, 9 runs (spin-polarised): from 38 s (28 atoms, 270 k-points, 2 steps) to 6.5 min (56 atoms, 128 k-points, 2 steps) on 16 vCPUs, summing to 16 min.", "Our DFT code, r²SCAN+rVV10 single point with band energies, 2 runs (28 atoms, 256 k-points, spin-polarised): 37 s (bands at 26 k-points) and 85 s (bands at 137 k-points) on 16 vCPUs.", "Our DFT code, r²SCAN+rVV10 single point with density of states (28 atoms, 54 k-points, 432-point k-mesh for the density of states, spin-polarised): 26 s on 16 vCPUs (AMD EPYC).", "Our DFT code, r²SCAN+rVV10+SOC single point with density of states (28 atoms, 54 k-points, 432-point k-mesh for the density of states): 6.6 min on 16 vCPUs (AMD EPYC).", "Our DFT code, r²SCAN+rVV10+SOC single point with band energies, 2 runs (28 atoms, 54 k-points): 47 s (bands at 20 k-points) and 48 s (with a search for the band edges over many further k-points) on 16 vCPUs (AMD EPYC).", "Together these used 9.4 vCPU-hours."]}}